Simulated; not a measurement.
{"formula": "TiMnAs", "space_group": "P-62m", "property": "plasma frequency and Fermi velocity", "method": {"name": "r²SCAN", "program": "The DFT code and BoltzTraP2 26.3.1", "known_error": "In our tests on 28 metals, its plasma frequencies missed the measured ones by 13% in the median and were mostly too high, most of all in the magnets Fe and FeSn, at 1.7 and 2.6 times the measured."}, "notes": ["BoltzTraP2 interpolated the bands from 273 irreducible k-points. The sums over the Fermi surface are at 300 K, without spin–orbit coupling. The plasma frequency is Drude's, unscreened. All electrons are taken to have one mean free path λ, which isn't calculated. Correlations that make electrons heavier are left out.", "These are the figures of the magnetic order that is given, and can change much with that order.", "The remaining notes are on the crystal's structure and ground state.", "r²SCAN can give a metal moments that are too large, or that the real one lacks, and can choose the wrong order.", "r²SCAN's large moments on Mn made several metals' volumes over 5% too large in our tests."], "caution": "The crystal's structure or ground state is in some doubt; see the notes after the results.", "structure": {"cell": {"a": 6.561, "c": 3.543}, "sites": [["Ti", "3f", 0.4104, 0, 0], ["Mn", "3g", 0.7452, 0, 0.5], ["As", "1a", 0, 0, 0], ["As", "2d", "1/3", "2/3", 0.5]], "relaxed_in": "r²SCAN", "starting_structure": "a calculated one from the Materials Project"}, "values": {"plasma_frequency_eV": 2.39, "rms_fermi_velocity_1e5_m_per_s": 2.54, "resistivity_times_mean_free_path_1e-16_ohm_m2": 23.3, "lowest_plasma_frequency_eV": 2.36, "highest_plasma_frequency_eV": 2.44, "resistivity_times_mean_free_path_along_best_axis_1e-16_ohm_m2": 21.7, "resistivity_times_mean_free_path_along_worst_axis_1e-16_ohm_m2": 24.2, "spin_polarisation_of_current_percent": -37}, "ground_state": {"method": "r²SCAN", "program": "dft", "energy_above_hull_meV_per_atom": 25, "magnetic_order": "ferrimagnetic", "kind_of_order_is_decided_in_this_method": false}, "notes_on_the_results": {"notes": ["The plasma frequency is 2.36 eV in the ab plane and 2.44 along c, with a root mean square of 2.39.", "The resistivity times λ is 24.2 × 10⁻¹⁶ Ω m² in the ab plane and 21.7 along c, with a harmonic mean of 23.3.", "The mean plasma frequency is 1.34 eV for the majority spin and 1.97 eV for the minority spin, which add in squares. In these sums the two spins have 0.22 and 0.27 states per eV and atom, with root-mean-square velocities of 2.14 and 2.83 × 10⁵ m/s. With one relaxation time, the current's spin polarisation is 37%, in favour of the minority spin.", "The remaining notes are on the crystal's structure and ground state.", "The crystal lies 25 meV per atom above another structure of this formula, one built by analogy with a form of TiNiAs, in space group Pnma.", "The magnetic order is undecided, since the lowest states are too close to rank with confidence.", "In its magnetic order, a distortion strains the crystal by up to 0.3% and shifts atoms by up to 0.03 Å, which is averaged out in the structure that is given."]}, "run_times": {"this_property": ["r²SCAN single point with band energies, 3 runs (9 atoms, 896 k-points, spin-polarised): from 36 s (bands at 100 k-points) to 53 s (bands at 320 k-points) on 16 vCPUs (AMD EPYC), summing to 2.1 min.", "BoltzTraP2, band interpolation and Boltzmann transport, 2 runs (9 atoms, 10 bands): 5 s (100 irreducible k-points) and 5 s (273 irreducible k-points) on 4 vCPUs (AMD EPYC).", "Together these used 35 vCPU-minutes."]}}